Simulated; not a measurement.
{"material": "amorphous Hf₆₆Ba₁₈Al₁₆ oxide", "family": "optical oxide films and glasses", "design": {"base": "Hf", "second": "Ba", "second_percent": 18, "third": "Al", "third_percent": 16, "fourth": null, "fourth_percent": 0}, "nominal_atomic_percent": {"Al": 5.84, "Ba": 6.57, "Hf": 24.09, "O": 63.5}, "method": "One cell of this glass, which learned potentials quenched from the melt and DFT then relaxed. One cell's values scatter about the glass's. Springs kept the hot anions from pairing. So fast a quench leaves more disorder than a real glass has, and the composition may really crystallise or unmix. VASP then calculated the cells in r²SCAN+rVV10 at one k-point, without spin. A cell counts as relaxed if no force is over 0.15 eV/Å. A learned potential proposes how the ions follow a strain or a field, and directions in which it slides are pinned. That can leave one cell's modulus a fifth too high. The moduli are Voigt's averages, an upper bound. Neighbours are counted within 1.32 times the cation's usual distance to its three nearest anions, and their means are over the cations. The mean bond length averages each kind of bond's median. The formation energy is from the elements' crystals and molecules, whose runs had their own cutoff and k-meshes, with no correction. The electrons' responses are plain r²SCAN's. The spectrum is of independent electrons on a finer mesh, with the empty bands raised by HSE06's shift. Tauc's line is fitted where α is 30,000 to 200,000 per cm, and no gap is given where it ends well below the cells' lowest transitions. The index is at 633 nm, from ε∞ in a finite field, with that spectrum's dispersion.", "check_against_measurements": {"summary": "Against measurements on dense films and bulk glasses of oxides and oxynitrides, this method's mean error, and its root-mean-square error in a change, were: density 1% low and 5% (45 cases); Young's modulus 18% low and 21% (29 cases); index 1% high and 3% (34 cases); dielectric constant κ 3% low and 37% (76 cases); Tauc gap 13% low and 23% (31 cases, and 1 with no value). Over amorphous materials of all sorts, they were 1% high and 2% for 50 bond lengths, and 1% high and 13% for 53 coordination numbers. No formation energy or thermal conductivity was compared.", "properties": {"density": {"bar": "met", "least_change_taken_as_resolved": "12%"}, "Young's modulus": {"bar": "missed, with an error in a change of 21% (23% among films), against a bar of 11% and 64% for predicting no change", "least_change_taken_as_resolved": "26%"}, "refractive index": {"bar": "missed, with an error in a change of 4.1% among films, against a bar of 3.5% and 19% for predicting no change", "least_change_taken_as_resolved": "7%"}, "dielectric constant κ": {"bar": "missed, with an error in a change of 37% (45% among films), against a bar of 15% and 90% for predicting no change", "least_change_taken_as_resolved": "57%"}, "Tauc gap": {"bar": "missed, with an error in a change of 23%, against a bar of 9% and 39% for predicting no change", "least_change_taken_as_resolved": "26%"}, "mean bond length": {"bar": "missed, with an error in a change of 2.7% among films, against a bar of 2% and 22% for predicting no change", "least_change_taken_as_resolved": "4%"}, "mean coordination number": {"bar": "missed, with an error in a change of 13% (15% among films), against a bar of 10% and 69% for predicting no change", "least_change_taken_as_resolved": "17%"}}}, "atoms_in_the_cell": {"Al": 6, "Ba": 6, "Hf": 24, "O": 63}, "density_g_per_cm3": 7.66, "youngs_modulus_gpa": 103.715, "mean_coordination": 6.028, "mean_bond_length_angstrom": 2.225, "formation_energy_ev_per_atom": -3.599, "static_dielectric_constant": 16.718, "refractive_index": 1.961, "tauc_gap_ev": 5.558, "bulk_modulus_gpa": 92.088, "shear_modulus_gpa": 39.517, "electronic_dielectric_constant": 3.745, "hse06_gap_between_levels_at_gamma_ev": 4.953, "failures": [], "structure_from_the_learned_potential": {"cubic_cell_side_angstrom": 11.093, "positions_angstrom": {"Al": [[9.546, 3.562, 6.458], [1.941, 7.971, 6.905], [7.389, 4.393, 10.327], [8.031, 1.321, 7.684], [5.432, 1.842, 9.11], [2.68, 2.718, 8.76]], "Ba": [[10.53, 10.298, 7.326], [7.866, 5.168, 3.816], [10.698, 5.704, 1.263], [2.483, 10.722, 9.191], [5.058, 6.933, 5.275], [4.521, 2.805, 4.693]], "Hf": [[5.838, 1.608, 1.367], [2.796, 5.556, 2.974], [10.258, 6.216, 7.393], [11.015, 8.21, 4.24], [4.726, 7.369, 8.715], [0.216, 0.253, 1.866], [2.336, 8.464, 1.668], [7.798, 7.798, 9.702], [0.158, 2.825, 4.056], [8.383, 8.668, 1.938], [11.046, 8.089, 9.903], [8.877, 2.53, 1.476], [6.852, 4.654, 7.476], [1.681, 4.523, 6.245], [8.968, 10.896, 10.602], [8.771, 0.354, 4.51], [5.407, 6.356, 1.367], [2.122, 5.253, 10.022], [1.978, 10.772, 4.794], [6.568, 9.886, 7.53], [10.626, 2.737, 9.671], [5.785, 10.503, 3.976], [5.385, 9.881, 11.006], [2.425, 2.911, 1.041]], "O": [[3.849, 7.442, 2.427], [2.756, 5.252, 0.943], [1.603, 3.823, 2.783], [6.819, 7.329, 2.317], [6.665, 7.897, 7.908], [9.855, 3.81, 2.769], [5.062, 9.667, 8.992], [7.713, 5.72, 9.207], [1.082, 7.756, 0.392], [5.569, 10.797, 1.902], [10.155, 7.514, 5.827], [1.161, 1.864, 8.954], [5.15, 0.889, 10.615], [9.739, 1.246, 2.888], [2.346, 4.316, 8.132], [8.201, 11.075, 6.492], [10.349, 10.14, 4.602], [9.265, 1.235, 8.94], [1.755, 0.038, 6.62], [3.534, 9.472, 0.419], [10.862, 4.438, 5.428], [6.725, 1.023, 4.385], [3.009, 5.267, 4.996], [1.311, 6.97, 3.082], [10.264, 1.398, 0.299], [7.786, 9.895, 3.458], [3.647, 7.981, 7.155], [1.154, 8.616, 8.334], [6.417, 3.338, 9.238], [8.952, 3.729, 10.874], [7.119, 2.841, 2.344], [1.738, 1.061, 0.868], [0.743, 3.763, 10.958], [1.136, 6.401, 6.82], [9.741, 10.095, 1.342], [6.172, 4.588, 5.63], [1.066, 1.068, 3.562], [3.234, 3.348, 10.318], [9.611, 7.485, 2.965], [7.968, 2.909, 7.05], [4.001, 1.844, 8.131], [5.783, 7.644, 10.638], [1.661, 8.747, 5.317], [3.237, 6.816, 9.848], [8.655, 5.249, 6.544], [6.456, 0.781, 8.168], [9.246, 7.629, 0.052], [0.335, 6.075, 9.434], [5.934, 9.461, 5.675], [1.245, 9.724, 2.75], [6.466, 4.939, 0.574], [8.081, 9.803, 8.987], [7.667, 1.164, 0.426], [9.787, 2.072, 5.391], [10.746, 10.081, 9.987], [1.79, 2.766, 5.376], [5.158, 5.666, 7.866], [4.832, 5.205, 2.945], [7.406, 9.479, 0.238], [3.882, 11.046, 4.338], [9.529, 7.683, 8.503], [10.437, 3.929, 7.979], [4.156, 2.47, 1.956]]}}, "structure_relaxed_by_dft": {"cubic_cell_side_angstrom": 11.082, "positions_angstrom": {"Al": [[9.533, 3.567, 6.445], [1.931, 7.965, 6.895], [7.384, 4.391, 10.317], [8.025, 1.325, 7.67], [5.431, 1.84, 9.109], [2.68, 2.702, 8.744]], "Ba": [[10.515, 10.286, 7.322], [7.801, 5.139, 3.769], [10.688, 5.697, 1.279], [2.488, 10.694, 9.172], [5.047, 6.923, 5.293], [4.505, 2.791, 4.684]], "Hf": [[5.834, 1.597, 1.377], [2.801, 5.55, 2.972], [10.256, 6.205, 7.41], [11.004, 8.201, 4.236], [4.713, 7.378, 8.721], [0.205, 0.251, 1.857], [2.322, 8.454, 1.678], [7.798, 7.795, 9.688], [0.16, 2.827, 4.055], [8.379, 8.654, 1.923], [11.032, 8.084, 9.9], [8.867, 2.526, 1.473], [6.855, 4.657, 7.471], [1.675, 4.516, 6.241], [8.958, 10.893, 10.582], [8.762, 0.347, 4.496], [5.383, 6.358, 1.339], [2.123, 5.235, 10.004], [1.966, 10.758, 4.778], [6.575, 9.884, 7.523], [10.616, 2.733, 9.666], [5.784, 10.472, 3.968], [5.374, 9.866, 11.011], [2.426, 2.909, 1.042]], "O": [[3.845, 7.428, 2.423], [2.769, 5.226, 0.94], [1.6, 3.817, 2.778], [6.809, 7.329, 2.282], [6.661, 7.894, 7.915], [9.845, 3.802, 2.764], [5.065, 9.66, 8.991], [7.716, 5.72, 9.201], [1.085, 7.737, 0.396], [5.575, 10.765, 1.896], [10.171, 7.524, 5.845], [1.156, 1.859, 8.945], [5.148, 0.895, 10.615], [9.714, 1.24, 2.881], [2.349, 4.301, 8.124], [8.19, 11.07, 6.478], [10.349, 10.138, 4.594], [9.254, 1.243, 8.932], [1.753, 0.031, 6.609], [3.516, 9.459, 0.422], [10.852, 4.435, 5.419], [6.701, 1.021, 4.365], [3.001, 5.259, 4.987], [1.315, 6.971, 3.079], [10.253, 1.41, 0.293], [7.785, 9.883, 3.45], [3.636, 7.99, 7.163], [1.145, 8.607, 8.323], [6.418, 3.335, 9.225], [8.949, 3.738, 10.864], [7.109, 2.852, 2.336], [1.726, 1.065, 0.856], [0.748, 3.778, 10.94], [1.146, 6.39, 6.824], [9.723, 10.094, 1.34], [6.155, 4.581, 5.63], [1.053, 1.069, 3.551], [3.235, 3.331, 10.305], [9.599, 7.476, 2.964], [7.962, 2.913, 7.042], [4.005, 1.832, 8.119], [5.77, 7.644, 10.641], [1.663, 8.733, 5.304], [3.239, 6.807, 9.864], [8.645, 5.257, 6.536], [6.458, 0.78, 8.172], [9.243, 7.622, 0.061], [0.335, 6.076, 9.413], [5.942, 9.44, 5.667], [1.228, 9.715, 2.753], [6.444, 4.928, 0.566], [8.096, 9.802, 8.965], [7.658, 1.157, 0.425], [9.777, 2.069, 5.389], [10.749, 10.079, 9.994], [1.793, 2.754, 5.376], [5.16, 5.675, 7.878], [4.838, 5.202, 2.941], [7.406, 9.464, 0.219], [3.876, 11.015, 4.321], [9.518, 7.688, 8.501], [10.43, 3.935, 7.969], [4.149, 2.455, 1.966]]}}, "run_times": ["melt and quench on the learned potential PET-MAD-S 1.6 (with VASP's single points, to correct its pressure), 6 runs (99 to 104 atoms): 4,669 to 8,162 s each on 4 vCPUs (AMD EPYC, Intel Xeon).", "r²SCAN+rVV10 relaxation in VASP, 6 runs (99 to 104 atoms): 313 to 1,071 s each on 16 vCPUs (AMD EPYC, Intel Xeon).", "r²SCAN response to a field in VASP, 4 runs (99 to 101 atoms): 1,010 to 2,161 s each on 16 vCPUs (AMD EPYC, Intel Xeon).", "r²SCAN+rVV10 force constants in VASP, 4 runs (99 to 101 atoms): 549 to 1,147 s each on 16 vCPUs (AMD EPYC, Intel Xeon).", "r²SCAN+rVV10 elastic constants in VASP, 6 runs (99 to 104 atoms): 911 to 1,730 s each on 16 vCPUs (AMD EPYC, Intel Xeon).", "HSE06 levels in VASP, 4 runs (99 to 101 atoms): 273 to 371 s each on 16 vCPUs (AMD EPYC).", "r²SCAN optical spectrum in VASP, 4 runs (99 to 101 atoms): 624 to 970 s each on 16 vCPUs (AMD EPYC)."]}